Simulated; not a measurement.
{"formula": "RbCeSeS", "space_group": "R3m", "property": "refractive index and optical absorption", "method": {"name": "r²SCAN+rVV10 by independent particles, moved to HSE06's gap, without excitons, local fields, phonons or spin–orbit coupling", "program": "dft", "known_error": "We have no test on magnets, and in our tests on 54 other crystals with direct gaps over 1.2 eV, it missed the refractive index measured below the gap by 3% on average."}, "notes": ["Spin–orbit coupling, which is left out, splits a partly filled f shell, and may change the gap and this spectrum markedly.", "The onsets share the error of HSE06's gap. We have no test on such magnets, and in our tests on 44 magnetic insulators of 3d metals HSE06 missed the measured gap by 0.7 eV on average.", "Coordinates of k are in the reciprocal axes of the conventional cell.", "The remaining notes are on the crystal's structure and ground state.", "r²SCAN leaves the 4f electron of trivalent Ce at the Fermi level, which can make an insulator a metal. A partly filled 4f shell has several states in r²SCAN, and a calculation can end in one that is up to 0.1 eV per atom above the lowest.", "r²SCAN+rVV10 can choose the wrong magnetic order, or give one to a crystal that really has none."], "caution": "Some of these results are doubtful; see the notes after them.", "values": {"refractive_index_at_long_wavelengths": 2.03, "electronic_permittivity": 4.12, "refractive_index_at_589_nm": 2.09, "refractive_index_at_589_nm_by_polarisation": {"across c": 2.13, "along c": 2.01}, "birefringence_at_long_wavelengths": 0.095, "birefringence_at_589_nm": 0.113, "abbe_number": 21, "onset_of_direct_absorption_at_1_per_μm_eV": 3.08, "onset_above_band_gap_eV": 0.01, "onset_of_direct_absorption_at_10_per_μm_eV": 5.23, "direct_absorption_at_589_nm_per_μm": 0, "efficiency_of_an_ideal_solar_cell_0.5_μm_thick_by_direct_absorption_percent": 3.0}, "structure": {"cell": {"a": 4.315, "c": 23.213}, "sites": [["Rb", "3a", 0, 0, 0], ["Ce", "3a", 0, 0, 0.4947], ["Se", "3a", 0, 0, 0.2324], ["S", "3a", 0, 0, 0.765]], "relaxed_in": "r²SCAN+rVV10", "starting_structure": "a calculated one from the Open Quantum Materials Database"}, "ground_state": {"method": "r²SCAN+rVV10", "program": "dft", "energy_above_hull_meV_per_atom": 4, "magnetic_order": "ferromagnetic", "kind_of_order_is_decided_in_this_method": false}, "notes_on_the_results": {"notes": ["Every transition is moved up by 2.17 eV, which makes the least direct gap 3.08 eV, as in HSE06. That is also its band gap, to within 0.02 eV. The spectrum's run in the DFT code moved the transitions up by 1.64 eV, and our own script moved them from there to HSE06's direct gap, keeping their dipoles and finding the change in ε₁ by the Kramers–Kronig relation.", "The transition across r²SCAN+rVV10's least direct gap, at the zone-boundary point k = (0, 0.5, 1), is weak: its Kane energy 2|p|²/m is 0.04 eV, as a mean over polarisations (0.05 across c and 0.02 along c). The first transition at that point whose mean Kane energy is 1 eV or more lies 2.06 eV higher.", "The polarisations' onsets lie close together: their spread, from where one reaches 1 per μm to where all do, is 0.02 eV.", "Up to 10 eV, the mean ε₂, smoothed by 0.1 eV, has peaks of 0.44 at 3.2 eV, 5.9 at 6.0 eV and 6.9 at 8.7 eV.", "The mean indices, the absorption, its onsets and the efficiency are from n and k averaged over the three principal polarisations, whose permittivities are the eigenvalues of the complex tensor. The electronic permittivity is the mean of those eigenvalues in the static limit, and so needn't be the mean index squared.", "Sunlight (AM1.5G) offers 1.5 mA/cm² above the band gap of 3.07 eV, of which a film 500 nm thick on a mirror, with no reflection at its front, absorbs 1.2. With only the radiative loss of a perfect absorber with that gap, a film's efficiency would be 3.0%. That is as uncertain as the absorption near the edge.", "The shift exceeds the gap that it corrects, so the strength of the absorption near the edge is uncertain. Where that absorption is strong, the index is uncertain too, even at long wavelengths. In a magnet one shift for all transitions is crude, and those within an ion's own shell, which colour many such crystals, are missing. r²SCAN+rVV10 misplaces the f levels of Ce, so the transitions from or to them are unreliable.", "The remaining notes are on the crystal's structure and ground state.", "The magnetic order is undecided, since the lowest states are too close to rank with confidence.", "The gap depends on the order: in r²SCAN+rVV10 and on the same k-points, another state, with opposed spins and no net moment, has a gap that is 0.08 eV wider.", "Beside the open 4f shell of trivalent Ce, the gap in r²SCAN+rVV10 usually opens at the 4f levels, and one of this size was typically a third of HSE06's in our tests."]}, "run_times": {"this_property": ["HSE06 single point with band energies, 2 runs (4 atoms, 64 k-points, bands at 4 k-points, spin-polarised): 77 to 80 s each on 16 vCPUs (Intel Xeon).", "PBEsol+U single point (4 atoms, 25 k-points, spin-polarised): 16 s on 4 vCPUs (Intel Xeon).", "PBEsol+U single point, 3 runs (4 atoms, 25 k-points, spin-polarised): 3 to 45 s each on 16 vCPUs (Intel Xeon), summing to 78 s.", "PBEsol+U search for the lowest filling of the orbitals (4 atoms, 25 k-points, spin-polarised, light settings): 19 s on 4 vCPUs (Intel Xeon).", "r²SCAN+rVV10 single point with independent-particle optics, 2 runs (4 atoms, 432 k-points, spin-polarised): 63 s (1 k-point for the optics, 20 empty bands) and 7.3 min (35 empty bands, k·p interpolation between the k-points) on 4 vCPUs (Intel Xeon).", "Together these used 99 vCPU-minutes.", "Of these, the runs added for an absorption spectrum (methods run: r²SCAN+rVV10) used 34 vCPU-minutes.", "A calculation may also rest on runs that weren't added for it."]}}